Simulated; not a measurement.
{"formula": "PdRhTe3", "space_group": "Cmc2_1", "property": "electric field gradients and quadrupole couplings", "method": {"name": "r²SCAN", "program": "our DFT code", "known_error": "In our tests on 74 crystals, 83 quadrupole couplings of various elements lay typically 10% from the measured ones, and within 25% four times in five, though small ones can be far off."}, "notes": ["The gradients are for atoms at rest. Vzz is the tensor's principal value of largest size. A coupling is the size of eQVzz/h, for the isotope's tabulated quadrupole moment Q (Stone, IAEA, INDC(NDS)-0833, 2021). A site's number counts its element's sites in the structure's order.", "Spin–orbit coupling is left out, which can move the gradients at and beside Te. In our tests it moved some heavy elements' by next to nothing, and Bi's in Bi₂Se₃ by over half.", "The gradient at Pd is what is left of large parts that cancel. In our repeats of gradients over 0.3 × 10²¹ V/m² that passed our other checks, our DFT code's and VASP's sizes differed by over a quarter at 3 of 36 sites of Pd and 12 of 55 of Pt."], "caution": "Some of these results are doubtful; see the notes after them.", "structure": {"cell": {"a": 4.043, "b": 21.005, "c": 5.499}, "sites": [["Pd", "4a", 0, 0.0191, 0], ["Rh", "4a", 0, 0.3255, 0.0111], ["Te", "4a", 0, 0.1302, 0.2398], ["Te", "4a", 0, 0.2121, 0.7989], ["Te", "4a", 0, 0.4443, 0.1981]], "relaxed_in": "r²SCAN", "starting_structure": "a calculated one from the Alexandria database"}, "values": {"sites": {"Pd": {"Vzz_1e21_V_per_m2": -4.21, "asymmetry": 0.79, "Vzz_axis": "towards a neighbouring Pd", "isotope": "105Pd", "quadrupole_coupling_size_MHz": 67.2, "highest_NQR_line_MHz": 18.4}, "Rh": {"Vzz_1e21_V_per_m2": -1.96, "asymmetry": 0.8}, "Te1": {"Vzz_1e21_V_per_m2": 32.5, "asymmetry": 0.22}, "Te2": {"Vzz_1e21_V_per_m2": 24.9, "asymmetry": 0.63}, "Te3": {"Vzz_1e21_V_per_m2": 11.7, "asymmetry": 0.92}}}, "ground_state": {"method": "r²SCAN", "program": "our DFT code", "energy_above_hull_meV_per_atom": 25, "magnetic_order": "none"}, "notes_on_the_results": {"notes": ["By Löwdin's projections, Pd's d orbitals hold 9.33 electrons, and dxy + dx²−y² − (dxz + dyz)/2 − dz² is −0.10, with z along the axis of Vzz. These counts move charge from anions to cations, so they compare only between sites with like neighbours, and to about 0.03 electron. A positive imbalance makes Vzz more positive, but uneven p orbitals, which aren't counted, often outweigh it.", "At Rh, Te1, Te2 and Te3, a coarser mesh of k-points may change the gradient by up to a quarter, or by 0.04 × 10²¹ V/m² where it is small.", "Where the asymmetry is near 1, Vzz's sign and axis say little."]}, "run_times": {"this_property": ["Our DFT code, r²SCAN single point with electric field gradients, 2 runs (10 atoms): 34 s (960 k-points) and 53 s (1,600 k-points) on 16 vCPUs (AMD EPYC).", "Our DFT code, r²SCAN single point (10 atoms, 384 k-points): 76 s on 4 vCPUs (AMD EPYC).", "Together these used 28 vCPU-minutes."]}}